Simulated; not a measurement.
{"formula": "TlScSe2", "space_group": "P6_3/mmc", "property": "orbital make-up of the electronic states", "method": {"name": "r²SCAN+rVV10, with Löwdin's projections of the states", "program": "our DFT code", "known_error": "In our tests on 61 crystals, our DFT code and VASP agreed within 0.05 eV on a centre and 1 point on a share nine times in ten, but another choice of orbitals often changes a share by 10 to 60% of itself, and typically moves a centre by 0.1 eV, or by 0.3 for an early metal's d and 0.7 for a metal's p."}, "notes": ["Our DFT code projects the states on free atoms' orbitals, made orthogonal by Löwdin's method, and our own script averages over energy, so counts and shares are approximate.", "A shell's centre is the mean energy of the middle 80% of its filled states, over all its element's atoms, and its marks are the means around their 10% and 90% points. Its count includes its share of the bonds, so a formally empty shell has one too.", "Energies are from the valence-band top, and states are counted down to −17 eV. A shell may have gaps between its marks, so its centre is a mean and needn't be a level. Weight in a distant band can pull a mark far out, and the centre too.", "The shares of the highest filled and the lowest empty state are means over any states that are degenerate with them. Those within 0.3 eV can differ, since a flatter band nearby can outweigh that state.", "The rest of the states lies in shells that aren't named, such as most elements' outer s, or in no orbital, as between the atoms. Most metals' empty p shells aren't projected on, so their neighbours' counts and shares take in part of that weight.", "The d shell of Sc is wide enough to take in part of the neighbours' states, so its weight in the filled states can be too high.", "These states are calculated without spin–orbit coupling, which would split Se 4p and Tl 6p.", "The remaining notes are on the crystal's structure and ground state.", "Without spin–orbit coupling, a narrow gap in r²SCAN+rVV10 of a compound of Sb, Te, Hg or Tl can be too wide as well as too narrow.", "With spin–orbit coupling a gap in r²SCAN+rVV10 is usually too narrow, so it needn't be nearer the real one than the gap without."], "values": {"filled_shells": {"Tl 6s": {"electrons_per_atom": 1.9, "centre_eV": -5.33, "lower_mark_eV": -7.0, "upper_mark_eV": -1.9}, "Tl 6p": {"electrons_per_atom": 1.0, "centre_eV": null, "lower_mark_eV": null, "upper_mark_eV": -2.4}, "Sc 3d": {"electrons_per_atom": 1.6, "centre_eV": null, "lower_mark_eV": null, "upper_mark_eV": -1.9}, "Se 4p": {"electrons_per_atom": 4.7, "centre_eV": -2.97, "lower_mark_eV": -4.9, "upper_mark_eV": -1.6}}, "shares_within_0.3_eV_of_the_valence_band_top_percent": {"Se 4p": 76, "Tl 6s": 19, "Sc 3d": 2, "Tl 6p": 1, "the rest": 2}, "shares_within_0.3_eV_of_the_conduction_band_bottom_percent": {"Sc 3d": 51, "Tl 6p": 32, "Se 4p": 8, "Tl 6s": 1, "the rest": 9}, "shares_of_the_highest_filled_state_percent": {"Se 4p": 79, "Tl 6s": 20, "the rest": 1}, "shares_of_the_lowest_empty_state_percent": {"Tl 6p": 72, "Sc 3d": 10, "Se 4p": 7, "the rest": 10}}, "structure": {"cell": {"a": 3.918, "c": 15.387}, "sites": [["Tl", "2c", "1/3", "2/3", 0.25], ["Sc", "2a", 0, 0, 0], ["Se", "4f", "1/3", "2/3", 0.598]], "relaxed_in": "r²SCAN+rVV10", "starting_structure": "a calculated one from the Alexandria database"}, "ground_state": {"method": "r²SCAN+rVV10", "program": "our DFT code", "energy_above_hull_meV_per_atom": 0, "magnetic_order": "none"}, "notes_on_the_results": {"notes": ["Part of Tl 6p lies far down, among the s bands, which pull its lower mark down to −13.3 eV, and can pull its centre too, which comes out at −5.72 eV, so neither is given as a value.", "Part of Sc 3d lies far down, among the s bands, which pull its lower mark down to −9.1 eV, and can pull its centre too, which comes out at −3.10 eV, so neither is given as a value."]}, "run_times": {"this_property": ["Our DFT code, r²SCAN+rVV10 single point with density of states (8 atoms, 243 k-points, 1,024-point k-mesh for the density of states): 21 s on 16 vCPUs (Intel Xeon)."]}}